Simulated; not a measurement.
{"formula": "TiTaC2", "space_group": "P4/mmm", "property": "core-level binding energy in X-ray photoemission", "of": {"line": "Ta 4f7/2"}, "method": {"name": "HSE06 without the valence electrons' spin–orbit coupling, with a core electron lifted to the Fermi level on one atom in a supercell of 32 atoms, and the valence electrons relaxed (ΔSCF)", "program": "our DFT code", "known_error": "In our tests without moments, this calculation in HSE06 put 15 measured lines of elements past Ti too low by 0.4 to 2.8 eV, so only differences between one element's crystals should be set against measurements."}, "notes": ["By our DFT code's own estimate, its PAW data for the atom with the hole could move these energies by up to 0.25 eV.", "The energies are the calculation's own, with no measured line to set their scale. In the supercell, our DFT code's search for a lower state of the electrons was off. Satellites, vibrations and surfaces are left out."], "structure": {"cell": {"a": 3.115, "c": 4.391}, "sites": [["Ti", "1a", 0, 0, 0], ["Ta", "1d", 0.5, 0.5, 0.5], ["C", "1b", 0, 0, 0.5], ["C", "1c", 0.5, 0.5, 0]], "relaxed_in": "r²SCAN", "starting_structure": "an ordered model of a disordered alloy, made by putting other elements into a structure from the Materials Project or the Crystallography Open Database and relaxing it with the learned potential PET-OMat"}, "values": {"binding_energy_from_the_fermi_level_eV": 23.21, "counted_from": "the Fermi level"}, "ground_state": {"method": "r²SCAN", "program": "our DFT code", "energy_above_hull_meV_per_atom": 0, "magnetic_order": "none"}, "repeats": [{"of": "a core-hole calculation", "report": ["By VASP in HSE06, with a hole in the same supercell, the lines of Ta 4f7/2 span 0.00 eV. VASP gives no absolute energies, so their mean isn't repeated."]}], "notes_on_the_results": {"notes": ["The same calculation in plain r²SCAN gives 23.79 eV. Part of that difference is the core's own, and alike in all of the element's crystals."]}, "run_times": {"this_property": ["Our DFT code, HSE06 single point (4 atoms, 512 k-points): 26 s on 16 vCPUs (AMD EPYC).", "Our DFT code, HSE06 ΔSCF core-level binding energy from a ground state and a spin-polarised core-hole run (32 atoms, 4×4×4 k-mesh): 7.4 min on 16 vCPUs (AMD EPYC).", "Our DFT code, r²SCAN single point (4 atoms, 512 k-points): 5 s on 4 vCPUs (AMD EPYC).", "Our DFT code, r²SCAN ΔSCF core-level binding energy from a ground state and a spin-polarised core-hole run (32 atoms, 4×4×4 k-mesh): 16 s on 16 vCPUs (AMD EPYC).", "Together these used 2.2 vCPU-hours."]}}